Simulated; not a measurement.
{"formula": "CuH2C3O3", "space_group": "P2_1/m", "property": "a calculation that gave no result", "of": {"calculation": "magnetocrystalline anisotropy", "settings": {"functional": "r2SCAN", "self-consistent": false}}, "method": {"name": "magnetocrystalline anisotropy, for the crystal as relaxed in r²SCAN+rVV10", "program": "dft"}, "notes": ["The remaining notes are on the crystal's structure and ground state.", "r²SCAN binds monovalent Cu in oxides too weakly against divalent Cu and the metal, by about 0.1 eV for each Cu atom in our test against measurement. So it makes Cu₂O unstable against CuO and Cu, though the real one is stable.", "Without a U, the gap in r²SCAN+rVV10 of a compound with moments on an open d shell can be several times too narrow.", "r²SCAN+rVV10 can choose the wrong magnetic order, or give one to a crystal that really has none."], "caution": "The crystal's structure or ground state is in some doubt; see the notes after the results.", "structure": {"cell": {"a": 3.539, "b": 14.009, "c": 10.792, "beta": 96.25}, "sites": [["Cu", "2a", 0, 0, 0], ["Cu", "4f", 0.4307, 0.1304, 0.2255], ["H", "2e", 0.3064, 0.25, 0.0618], ["H", "2e", 0.6587, 0.25, 0.8643], ["H", "4f", 0.1309, 0.6536, 0.9242], ["H", "4f", 0.1501, 0.0968, 0.5452], ["C", "2e", 0.118, 0.25, 0.5342], ["C", "2e", 0.5068, 0.25, 0.7717], ["C", "2e", 0.882, 0.25, 0.4107], ["C", "4f", 0.223, 0.1637, 0.5922], ["C", "4f", 0.4183, 0.1637, 0.7115], ["C", "4f", 0.4599, 0.572, 0.226], ["O", "2e", 0.4833, 0.25, 0.1365], ["O", "4f", -0.0161, 0.0981, 0.118], ["O", "4f", 0.2087, 0.6692, 0.6354], ["O", "4f", 0.3648, 0.5764, 0.1086], ["O", "4f", 0.4622, 0.0012, 0.293]], "relaxed_in": "r²SCAN+rVV10", "starting_structure": "a measured one from the Crystallography Open Database"}, "ground_state": {"method": "r²SCAN+rVV10", "program": "dft", "energy_above_hull_meV_per_atom": 160, "magnetic_order": "ferromagnetic", "kind_of_order_is_decided_in_this_method": false}, "notes_on_the_results": {"notes": ["The anisotropy is not settled, since second variation couldn't be solved, and self-consistent runs alone aren't made for an order of so low a symmetry. The finest k-mesh has 28 points, with a smearing of 0.05 eV.", "The remaining notes are on the crystal's structure and ground state.", "The magnetic order is undecided, since the lowest states are too close to rank with confidence."]}, "run_times": {"this_calculation": ["r²SCAN single point with force-theorem magnetic anisotropy, stopped by an error (54 atoms, 28 k-points, spin-polarised): 2.4 min on 16 vCPUs (Intel Xeon).", "r²SCAN single point (54 atoms, 28 k-points, spin-polarised): 38 s on 16 vCPUs (Intel Xeon).", "pymatgen, Ewald sums of magnetic dipoles: 1 s on 4 vCPUs (Intel Xeon).", "Together these used 49 vCPU-minutes."]}}